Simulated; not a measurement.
{"formula": "CaY2VO6", "space_group": "P1", "property": "refractive index and optical absorption", "method": {"name": "r²SCAN+U by independent particles, moved to HSE06's gap, without excitons, local fields, phonons or spin–orbit coupling", "program": "dft", "known_error": "We have no test on magnets, and in our tests on 54 other crystals with direct gaps over 1.2 eV, it missed the refractive index measured below the gap by 3% on average."}, "notes": ["The onsets share the error of HSE06's gap. In our tests on seven magnetic oxides of Ti or V, HSE06's gap was 0.9 to 2.2 eV wider than the measured one.", "Coordinates of k are in the reciprocal axes of the conventional cell.", "The remaining notes are on the crystal's structure and ground state.", "r²SCAN+U can choose the wrong magnetic order, or give one to a crystal that really has none.", "A U can give moments to a compound with one d electron that really has none, as it does the metal SrVO₃, and VO₂, whose ions really pair."], "caution": "Some of these results are doubtful; see the notes after them.", "structure": {"cell": {"a": 5.537, "b": 5.591, "c": 5.771, "alpha": 91.2, "beta": 117.74, "gamma": 119.62}, "sites": [["Ca", "1a", 0, 0, 0], ["Y", "1a", 0.5514, 0.273, 0.8287], ["Y", "1a", 0.5636, 0.7853, 0.3396], ["V", "1a", 0.976, 0.4855, 0.4646], ["O", "1a", 0.0673, 0.3938, 0.1976], ["O", "1a", 0.0703, 0.2265, 0.6615], ["O", "1a", 0.442, 0.8372, 0.6651], ["O", "1a", 0.5185, 0.1246, 0.1876], ["O", "1a", 0.8072, 0.675, 0.192], ["O", "1a", 0.8353, 0.5899, 0.6559]], "relaxed_in": "r²SCAN+U (U = 1 eV on V)", "starting_structure": "a calculated one from the Alexandria database"}, "values": {"refractive_index_at_long_wavelengths": 1.99, "electronic_permittivity": 3.96, "refractive_index_at_589_nm": 2.04, "refractive_index_at_589_nm_by_polarisation": {"at 55° from c": 1.99, "at 35° from b": 2.02, "at 24° from a": 2.1}, "birefringence_at_long_wavelengths": 0.101, "birefringence_at_589_nm": 0.111, "abbe_number": 28, "onset_of_direct_absorption_at_1_per_μm_eV": 3.12, "onset_above_band_gap_eV": 0.05, "onset_of_direct_absorption_at_10_per_μm_eV": 4.71, "direct_absorption_at_589_nm_per_μm": 0, "efficiency_of_an_ideal_solar_cell_0.5_μm_thick_by_direct_absorption_percent": 1.8}, "ground_state": {"method": "r²SCAN+U", "program": "dft", "energy_above_hull_meV_per_atom": 104, "magnetic_order": "ferromagnetic", "kind_of_order_is_decided_in_this_method": false}, "notes_on_the_results": {"notes": ["Every transition is moved up by 1.66 eV, which makes the least direct gap 3.07 eV, as in HSE06. That is also its band gap.", "The transition across r²SCAN+U's least direct gap, at the zone-boundary point k = (0.5, −0.5, 0), is forbidden or nearly so: its Kane energy 2|p|²/m is under 0.01 eV. No transition at that point up to 3.0 eV higher has a mean Kane energy of 1 eV.", "The polarisations' onsets lie close together: their spread, from where one reaches 1 per μm to where all do, is 0.05 eV.", "Up to 10 eV, the mean ε₂, smoothed by 0.1 eV, has peaks of 0.31 at 3.2 eV, 2.2 at 5.7 eV, 4.6 at 7.7 eV and 5.2 at 9.4 eV.", "Sunlight (AM1.5G) offers 1.5 mA/cm² above the band gap of 3.07 eV, of which a film 500 nm thick on a mirror, with no reflection at its front, absorbs 0.7. With only the radiative loss of a perfect absorber with that gap, a film's efficiency would be 1.8%. That is as uncertain as the absorption near the edge.", "The shift exceeds the gap that it corrects, so the strength of the absorption near the edge is uncertain. Where that absorption is strong, the index is uncertain too, even at long wavelengths. In a magnet one shift for all transitions is crude, and those within an ion's own shell, which colour many such crystals, are missing.", "The remaining notes are on the crystal's structure and ground state.", "The magnetic order is undecided, since the lowest states are too close to rank with confidence.", "The gap depends on the order: in r²SCAN+U and on the same k-points, another state, with opposed spins and no net moment, has a gap that is 0.09 eV wider."]}, "run_times": {"this_property": ["HSE06 single point with band energies (10 atoms, 60 k-points, bands at 8 k-points, spin-polarised): 31 s on 16 vCPUs (AMD EPYC).", "r²SCAN+U single point with independent-particle optics (10 atoms, 392 k-points, 91 bands, k·p interpolation between the k-points, spin-polarised): 63 s on 16 vCPUs (AMD EPYC).", "r²SCAN+U single point with independent-particle optics (10 atoms, 392 k-points, 1 k-point for the optics, 34 empty bands, spin-polarised): 85 s on 16 vCPUs (AMD EPYC).", "Together these used 48 vCPU-minutes."]}}